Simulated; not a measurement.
{"material": "amorphous SiO₂/largely crystalline HfO₂ with an oxide layer of 75% Sr and 25% La", "family": "dipole layers between amorphous silica and largely crystalline hafnia", "design": {"dopant": "La", "codopant": "Sr", "share": 75}, "added_cations_1e14_per_cm2": {"La": 1.81, "Sr": 5.44}, "method": "Learned potentials made this structure. NEP89 quenched the two films, and PET-MAD relaxed them, and then, with every mass set to 25 u, melted the middle of the stack at 5000 K, held it at 3200 K for 4.5 ps, cooled it to 1400 K in 9 ps and then to 100 K, and relaxed it. r²SCAN at 500 eV (PAW, Γ point, dipole correction) then relaxed it for up to 12 steps, towards 0.12 eV/Å. Atoms tagged 0 stayed where the potentials put them, and those tagged 2 moved as one body. The undoped stacks' and crystalline oxides' values were calculated beforehand in the DFT code, with the same PAW files. A threshold shift is the vacuum step of a blank, which is the same stack with a layer of HfO₂, less this stack's.", "check_against_measurements": "This method missed its check: for six elements, differences between mean shifts were 0.32 V off, where 0.25 was allowed and predicting no change gives 0.44. That supports a large change's direction, and not its size. The other quantities are unchecked. Measured with Sr alone, in other stacks: the most negative of five caps of unknown dose (Kirsch et al., Applied Physics Letters, 2008), whose shifts were 0.25 to 0.6 V in size (Sivasubramani et al., VLSI Symposium 2007).", "limits": "There is no silicon channel, gate metal or fixed charge, and the layer was put at the interface by hand. The potentials have no explicit long-range electrostatics. PET-MAD's energies favour large dipoles more than r²SCAN's do, so it probably exaggerates differences between layers. The slab's free faces can set its gap. The melt's height is fixed by an assumed volume for each oxide, which the added thickness mostly repeats.", "note": "This is one small glass. Its step scatters from glass to glass by 0.6 to 1.2 V, depending on the layer, so only the mean of many is a prediction. A state's shares are as the DFT code divides it among the atoms, and another division would give other shares.", "zero_of_the_shifts": "The blank only adds HfO₂ to HfO₂, which should shift nothing, yet its vacuum step lies 0.26 ± 0.05 V from that of the stack with no layer, for an unknown cause. So the zero of these shifts is unsure by about that much, and those from the blank were mostly more negative than the measured ones.", "threshold_shift_of_all_cells_V": {"mean": -1.017, "standard_error": 0.077, "cells": 128, "mean_from_the_stack_with_no_layer": -0.752}, "r2SCAN": {"vacuum_step_hafnia_less_silica_eV": -1.724, "slab_gap_eV": 3.587, "highest_filled_state_shares": {"O": 0.94, "Si": 0.04, "Hf": 0.0, "Sr": 0.02, "La": 0.0}, "lowest_empty_state_shares": {"O": 0.42, "Si": 0.0, "Hf": 0.57, "Sr": 0.01, "La": 0.0}, "threshold_shift_V": 0.355, "largest_force_left_eV_per_angstrom": 0.098, "dopants": {"La": {"effective_coordination_number": 5.27, "oxygen_bond_angstrom": 2.428, "share_of_its_oxygens_on_Si": 0.8, "share_of_its_oxygens_on_Hf": 0.3}, "Sr": {"effective_coordination_number": 5.66, "oxygen_bond_angstrom": 2.545, "share_of_its_oxygens_on_Si": 0.45, "share_of_its_oxygens_on_Hf": 0.55}}, "Si_O_Si_bridges": 39, "oxygens_on_one_Si": 18, "O_O_bonds": 0}, "structure_from_the_learned_potentials": {"cell_angstrom": [10.5, 10.5, 29.0], "elements": "O O Si O O O O Si Si O O Si O O O Si O O Si Si Si O O Si O O O Si O O Si Si O O O O O Si Si O O O Si Si O O Si O O Si O O O O O O O O O Si O Si Si O O O O Si Si O O Si Hf O O O Hf Hf O O O Hf O Hf O Hf Hf O O Hf Hf O O O O Hf O O O O Hf Hf O Hf Hf O O O O O O O O O Hf Hf Hf Hf O O O O O Hf O O Hf O O O O Hf O O O Hf Hf O O O Hf O O O Sr La Sr Sr O Sr O O Sr O O O O Sr O La O", "tags": "10001011101011000110110111110011001110110101000100010101111001010000100011221212111121222222212221121212211211221112122212211111111212221122122111111111111111111", "positions_angstrom": [[10.346, 4.233, 11.41], [0.514, 7.755, 7.896], [7.578, 5.099, 5.935], [5.448, 2.96, 7.289], [1.604, 0.42, 12.838], [6.96, 9.418, 5.718], [0.568, 8.34, 16.654], [9.331, 5.354, 10.862], [2.697, 0.511, 9.414], [1.35, 4.02, 5.35], [1.435, 8.393, 11.515], [0.034, 3.964, 6.335], [1.491, 1.415, 9.932], [5.888, 9.466, 11.312], [3.249, 5.728, 5.581], [6.077, 6.374, 8.189], [7.47, 6.648, 5.361], [9.728, 6.044, 9.463], [2.406, 1.725, 13.42], [3.808, 7.034, 6.345], [6.426, 5.563, 11.186], [9.384, 6.598, 11.96], [5.039, 7.69, 5.516], [7.004, 1.461, 14.061], [2.324, 5.857, 12.138], [7.322, 0.81, 12.537], [7.663, 2.037, 9.91], [8.197, 7.191, 12.957], [6.71, 7.757, 7.622], [0.316, 5.029, 7.526], [7.873, 0.686, 9.132], [4.312, 9.185, 11.436], [4.504, 6.445, 7.719], [2.979, 3.756, 7.422], [8.401, 1.516, 14.891], [3.604, 10.392, 10.631], [0.574, 1.916, 16.721], [4.164, 3.02, 8.246], [1.444, 8.087, 15.329], [4.002, 9.268, 13.024], [4.05, 3.232, 5.098], [1.816, 6.295, 9.63], [5.555, 2.891, 5.683], [0.765, 9.503, 12.573], [9.461, 0.794, 8.529], [3.743, 1.508, 8.654], [9.966, 0.881, 6.999], [8.044, 10.004, 10.257], [0.534, 10.145, 6.687], [2.902, 4.169, 5.831], [2.411, 9.718, 8.426], [6.14, 6.337, 9.794], [6.595, 4.036, 5.17], [7.822, 4.753, 10.891], [0.008, 2.388, 6.723], [6.055, 0.433, 14.869], [8.672, 6.631, 14.367], [3.812, 7.732, 10.873], [9.89, 10.022, 12.053], [0.559, 6.25, 8.537], [9.084, 4.483, 5.769], [7.419, 9.85, 11.755], [1.488, 8.949, 7.34], [4.384, 3.781, 9.601], [8.576, 0.774, 6.189], [6.12, 1.372, 5.508], [6.996, 5.216, 7.47], [7.029, 0.372, 6.444], [2.318, 7.088, 11.073], [2.605, 8.134, 6.455], [6.599, 0.377, 8.068], [6.583, 7.89, 5.997], [1.724, 1.819, 18.286], [2.571, 10.474, 18.287], [6.463, 5.546, 23.894], [1.544, 0.298, 22.088], [3.91, 3.916, 19.771], [2.655, 9.045, 22.37], [5.541, 3.644, 18.608], [9.321, 3.797, 21.889], [5.256, 8.866, 19.537], [4.086, 7.043, 16.291], [0.406, 6.87, 19.186], [6.836, 5.419, 18.715], [4.021, 2.048, 23.858], [4.052, 10.473, 19.722], [0.069, 0.295, 23.475], [4.074, 0.299, 21.894], [9.27, 2.048, 23.849], [2.658, 2.048, 22.379], [7.905, 5.546, 22.366], [9.268, 5.551, 23.845], [6.465, 9.041, 23.894], [3.207, 1.962, 20.173], [1.212, 2.046, 23.902], [5.32, 0.292, 23.479], [4.072, 3.795, 21.895], [7.993, 7.046, 18.13], [2.43, 3.662, 18.402], [6.791, 3.794, 22.087], [4.298, 10.009, 14.778], [5.318, 7.293, 23.472], [3.02, 7.258, 18.053], [5.319, 3.794, 23.48], [7.907, 2.045, 22.372], [5.428, 5.577, 20.165], [2.796, 5.533, 20.289], [1.542, 3.796, 22.089], [8.262, 5.612, 20.199], [7.866, 3.683, 17.531], [9.319, 7.295, 21.883], [6.791, 0.294, 22.085], [9.52, 4.092, 15.286], [5.305, 8.518, 15.846], [9.262, 2.488, 16.335], [0.066, 3.796, 23.478], [9.114, 7.507, 19.708], [2.655, 5.548, 22.372], [1.211, 5.548, 23.896], [9.323, 0.3, 21.887], [6.348, 2.915, 13.843], [4.069, 7.293, 21.888], [6.464, 2.042, 23.898], [6.858, 2.112, 18.56], [10.356, 9.394, 19.239], [0.228, 1.889, 19.559], [9.282, 0.462, 19.758], [7.815, 1.939, 20.248], [5.441, 0.766, 18.464], [2.763, 8.849, 20.239], [4.799, 5.519, 15.273], [0.066, 7.295, 23.47], [8.067, 9.214, 20.214], [1.538, 7.296, 22.078], [4.021, 9.044, 23.844], [7.905, 9.045, 22.364], [4.235, 7.176, 19.722], [0.746, 8.63, 13.98], [6.789, 7.295, 22.077], [1.213, 9.043, 23.894], [1.443, 8.473, 18.444], [9.27, 9.046, 23.84], [4.02, 5.548, 23.85], [1.986, 6.534, 15.179], [2.176, 3.762, 10.539], [0.286, 5.247, 13.829], [7.17, 4.927, 15.081], [5.604, 2.281, 11.104], [2.865, 8.816, 15.675], [9.885, 1.661, 11.131], [5.408, 6.572, 17.838], [3.209, 1.208, 14.747], [0.319, 4.505, 19.884], [6.787, 6.511, 12.473], [7.871, 8.748, 12.834], [3.49, 2.335, 12.349], [5.277, 4.65, 11.795], [6.81, 9.124, 17.583], [8.393, 0.927, 17.877], [3.871, 4.447, 13.531], [1.566, 3.122, 13.693]]}, "structure_after_r2SCAN": {"cell_angstrom": [10.5, 10.5, 29.0], "elements": "O O Si O O O O Si Si O O Si O O O Si O O Si Si Si O O Si O O O Si O O Si Si O O O O O Si Si O O O Si Si O O Si O O Si O O O O O O O O O Si O Si Si O O O O Si Si O O Si Hf O O O Hf Hf O O O Hf O Hf O Hf Hf O O Hf Hf O O O O Hf O O O O Hf Hf O Hf Hf O O O O O O O O O Hf Hf Hf Hf O O O O O Hf O O Hf O O O O Hf O O O Hf Hf O O O Hf O O O Sr La Sr Sr O Sr O O Sr O O O O Sr O La O", "tags": "10001011101011000110110111110011001110110101000100010101111001010000100011221212111121222222212221121212211211221112122212211111111212221122122111111111111111111", "positions_angstrom": [[10.318, 4.167, 11.364], [0.514, 7.755, 7.896], [7.578, 5.099, 5.935], [5.448, 2.96, 7.289], [1.591, 0.296, 12.816], [6.96, 9.418, 5.718], [0.441, 8.226, 16.574], [9.314, 5.309, 10.836], [2.736, 0.477, 9.425], [1.35, 4.02, 5.35], [1.406, 8.323, 11.467], [0.034, 3.964, 6.335], [1.522, 1.353, 9.973], [5.938, 9.195, 11.248], [3.249, 5.728, 5.581], [6.077, 6.374, 8.189], [7.47, 6.648, 5.361], [9.725, 6.04, 9.462], [2.365, 1.618, 13.385], [3.808, 7.034, 6.345], [6.409, 5.531, 11.179], [9.386, 6.515, 11.969], [5.039, 7.69, 5.516], [6.927, 1.311, 14.032], [2.281, 5.782, 12.117], [7.183, 0.664, 12.504], [7.67, 1.999, 9.94], [8.205, 7.116, 12.964], [6.71, 7.757, 7.622], [0.316, 5.029, 7.526], [7.874, 0.665, 9.132], [4.347, 9.08, 11.388], [4.504, 6.445, 7.719], [2.979, 3.756, 7.422], [8.356, 1.317, 14.803], [3.698, 10.327, 10.586], [0.38, 1.768, 16.706], [4.164, 3.02, 8.246], [1.326, 7.973, 15.255], [4.033, 9.224, 12.972], [4.05, 3.232, 5.098], [1.813, 6.252, 9.614], [5.555, 2.891, 5.683], [0.718, 9.412, 12.523], [9.461, 0.794, 8.529], [3.743, 1.508, 8.654], [9.966, 0.881, 6.999], [8.03, 9.954, 10.22], [0.534, 10.145, 6.687], [2.902, 4.169, 5.831], [2.411, 9.718, 8.426], [6.124, 6.318, 9.795], [6.595, 4.036, 5.17], [7.802, 4.722, 10.863], [0.008, 2.388, 6.723], [5.976, 0.328, 14.896], [8.653, 6.519, 14.368], [3.786, 7.643, 10.857], [9.862, 9.968, 11.988], [0.559, 6.25, 8.537], [9.084, 4.483, 5.769], [7.416, 9.725, 11.715], [1.488, 8.949, 7.34], [4.385, 3.78, 9.599], [8.576, 0.774, 6.189], [6.12, 1.372, 5.508], [6.996, 5.216, 7.47], [7.029, 0.372, 6.444], [2.293, 7.019, 11.06], [2.605, 8.134, 6.455], [6.599, 0.377, 8.068], [6.583, 7.89, 5.997], [1.512, 1.623, 18.264], [2.339, 10.275, 18.246], [6.2, 5.349, 23.845], [1.281, 0.101, 22.039], [3.666, 3.729, 19.726], [2.392, 8.848, 22.321], [5.315, 3.454, 18.587], [9.058, 3.599, 21.841], [5.003, 8.676, 19.523], [3.924, 6.92, 16.251], [0.16, 6.673, 19.124], [6.588, 5.226, 18.678], [3.757, 1.851, 23.81], [3.81, 10.279, 19.683], [-0.195, 0.097, 23.426], [3.811, 0.101, 21.845], [9.006, 1.85, 23.801], [2.395, 1.85, 22.33], [7.642, 5.348, 22.318], [9.004, 5.353, 23.797], [6.201, 8.844, 23.846], [2.956, 1.769, 20.127], [0.948, 1.849, 23.853], [5.056, 0.095, 23.43], [3.808, 3.598, 21.846], [7.77, 6.847, 18.086], [2.202, 3.473, 18.358], [6.527, 3.596, 22.038], [4.224, 9.901, 14.757], [5.055, 7.095, 23.424], [2.792, 7.102, 17.983], [5.056, 3.596, 23.431], [7.643, 1.847, 22.323], [5.18, 5.384, 20.134], [2.542, 5.342, 20.236], [1.278, 3.598, 22.04], [8.008, 5.418, 20.155], [7.65, 3.504, 17.471], [9.055, 7.097, 21.834], [6.528, 0.097, 22.036], [9.379, 3.921, 15.26], [5.173, 8.384, 15.841], [9.075, 2.317, 16.29], [-0.197, 3.598, 23.429], [8.874, 7.319, 19.658], [2.392, 5.35, 22.324], [0.947, 5.351, 23.847], [9.059, 0.102, 21.839], [6.316, 2.788, 13.832], [3.806, 7.096, 21.84], [6.2, 1.845, 23.85], [6.634, 1.927, 18.487], [10.072, 9.189, 19.153], [-0.006, 1.679, 19.523], [9.037, 0.269, 19.708], [7.543, 1.733, 20.197], [5.205, 0.589, 18.453], [2.501, 8.651, 20.192], [4.705, 5.426, 15.244], [-0.197, 7.098, 23.421], [7.812, 9.021, 20.166], [1.274, 7.099, 22.029], [3.758, 8.846, 23.796], [7.642, 8.847, 22.316], [3.984, 6.98, 19.67], [0.634, 8.507, 13.904], [6.526, 7.098, 22.028], [0.949, 8.845, 23.846], [1.203, 8.284, 18.407], [9.007, 8.849, 23.791], [3.756, 5.351, 23.801], [1.861, 6.41, 15.136], [2.15, 3.717, 10.458], [0.206, 5.082, 13.818], [7.088, 4.852, 15.032], [5.6, 2.257, 11.103], [2.75, 8.699, 15.567], [9.886, 1.612, 11.125], [5.17, 6.412, 17.837], [3.161, 1.117, 14.723], [0.046, 4.304, 19.802], [6.789, 6.467, 12.468], [7.921, 8.679, 12.839], [3.445, 2.253, 12.323], [5.281, 4.61, 11.818], [6.614, 8.976, 17.605], [8.168, 0.735, 17.832], [3.796, 4.354, 13.499], [1.489, 2.996, 13.659]]}, "run_times": ["melt and quench of 2 cells with the learned potential PET-MAD, 64 runs (161 atoms): 2,054 to 5,359 s each on 4 vCPUs (AMD EPYC, Intel Xeon).", "r²SCAN relaxation, 128 runs (161 atoms): 134 to 1,491 s each on 16 vCPUs (AMD EPYC, Intel Xeon).", "HSE06 single point, 4 runs (161 atoms): 350 to 534 s each on 16 vCPUs (AMD EPYC)."]}